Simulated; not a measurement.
{"formula": "Rb3La2SmS6", "space_group": "C2/m", "property": "effective masses", "method": {"name": "r²SCAN+rVV10 without spin–orbit coupling or phonons, as the bare bands' conductivity masses, averaged over each edge's carriers at 300 K", "program": "Our DFT code and BoltzTraP2 26.3.1", "known_error": "We have no test with 4f electrons in the core, and in our tests against HSE06 with spin–orbit coupling, r²SCAN's mean masses were 8% off for the electrons of 12 semiconductors and 13% off for the holes of nine, which were mostly too light."}, "notes": ["A carrier's mass is the harmonic mean over directions.", "The distance to the next band is the least at one k-point, among the states within 0.1 eV of the edge.", "Real 4f levels, which are left out, can lie within the gap, and then take the place of a band edge.", "Coordinates of k are in the reciprocal axes of the conventional cell.", "The remaining notes are on the crystal's structure and ground state.", "Sm is calculated as trivalent, with its 4f electrons held in the core, so their moment and levels are left out. Its PAW file is pslibrary's, regenerated with an added f projector that was set by agreement with VASP.", "Sm's empty 4f level may really lie below the conduction band, and narrow the gap.", "The gap in r²SCAN+rVV10 is usually too narrow, unless a real 4f level lies inside it."], "structure": {"cell": {"a": 7.345, "b": 12.722, "c": 7.993, "beta": 107.84}, "sites": [["Rb", "2a", 0, 0, 0], ["Rb", "4g", 0, 0.3327, 0], ["La", "4h", 0, 0.1666, 0.5], ["Sm", "2d", 0, 0.5, 0.5], ["S", "4i", 0.2408, 0, 0.6999], ["S", "8j", 0.2295, 0.337, 0.6997]], "relaxed_in": "r²SCAN+rVV10", "starting_structure": "a calculated one from the Alexandria database"}, "values": {"electron_mass_mₑ": 0.64, "electron_masses_by_direction_mₑ": {"along b": 0.61, "at 6° from a": 0.62, "at 6° from the normal to the ab plane": 0.69}, "electron_density_of_states_mass_mₑ": 1.5, "effective_density_of_conduction_states_at_300_K_per_cm3": 4.4e+19, "conduction_bottom_at": "zone-boundary point k = (0, 1, 0)", "distance_to_the_next_conduction_band_eV": 0.31, "hole_mass_mₑ": 1.3, "hole_masses_by_direction_mₑ": {"along a": 0.97, "along b": 0.98, "normal to the ab plane": 4.1}, "hole_density_of_states_mass_mₑ": 2.4, "effective_density_of_valence_states_at_300_K_per_cm3": 9.4e+19, "valence_top_at": "Γ", "distance_to_the_next_valence_band_eV": 0.0}, "ground_state": {"method": "r²SCAN+rVV10", "program": "our DFT code", "energy_above_hull_meV_per_atom": 2, "magnetic_order_without_4f_moments": "none"}, "notes_on_the_results": {"notes": ["Two bands meet at the valence top, to within 5 meV."]}, "run_times": {"this_property": ["Our DFT code, r²SCAN+rVV10 single point with band energies, 6 runs (12 atoms, 3×3×3 k-mesh): from 10 s (bands at 53 k-points) to 24 s (bands at 320 k-points) on 16 vCPUs (Intel Xeon), summing to 1.8 min.", "BoltzTraP2, band interpolation and Boltzmann transport (12 atoms, 9 bands, 684 irreducible k-points): 36 s on 4 vCPUs (AMD EPYC).", "Together these used 30 vCPU-minutes."]}}